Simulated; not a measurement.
{"formula": "ZrSiO4", "space_group": "I4_1/amd", "property": "a dopant's or impurity's charge states, levels and formation energy", "of": {"defect": "Li on Si's site"}, "series": ["Guests on Si's site in ZrSiO4 (I4_1/amd)", "Li on Si's site in different crystals"], "results": {"r²SCAN": {"method": {"name": "r²SCAN supercell at one k-point, searched from several starting structures in PBEsol, corrected for its size, and set against HSE06's band edges, with the energies of the states that are stable or nearly so from a larger supercell of 252 atoms", "program": "VASP 6.6.1 for the supercells and the alignment of the band edges, and our DFT code for the host's permittivities, gap in HSE06 and competing phases, with our own scripts for the search, the relaxations and the size correction", "known_error": "As it's run here, against 16 measured levels of s and p elements on a site (12 in Si or Ge), this method was 0.09 eV off on average, or 7% of the gap (34% at worst), where guessing mid-gap is 31% off. That passed our mark. It gave no value for 2 more. The tests of the method as it's run here weren't blind: the calculation, and our rules for which values count, were refined after results on those cases had been seen, though nothing was fitted to them. Localised holes have come out as much as 0.8 eV too deep, which for Zn in Ga₂O₃ was 108% of the measured depth. Formation energies were checked only for 8 interstitial 3d metals in Si, and were 0.43 eV (16%) from measured ones on average, and mostly too low.", "formation_energies": "They are VASP's, all lowered by 0.05 eV, which is our DFT code's difference from it on single points at a charge of −3, each with its own elements. That is because VASP's PAW files here are lighter."}, "values": {"host_band_gap_in_HSE06_eV": 6.45, "stable_charges": [2, 1, 0, -2, -3], "further_charges_may_be_stable": true, "transition_levels": [{"charges": "+2/+1", "above_valence_band_eV": 1.25, "below_conduction_band_eV": 5.2}, {"charges": "+1/0", "above_valence_band_eV": 1.73, "below_conduction_band_eV": 4.71}, {"charges": "0/-2", "rests_on": "the carrier's orbital in the distorted cell without it, which avoids self-interaction", "above_valence_band_eV": 2.12, "below_conduction_band_eV": 4.33}, {"charges": "-2/-3", "rests_on": "the carrier's orbital in the distorted cell without it, which avoids self-interaction", "above_valence_band_eV": 2.27, "below_conduction_band_eV": 4.18, "kind": "hole localised at the defect"}], "formation_energy_with_fermi_level_at_valence_band_top_eV": {"+2": 2.31, "+1": 3.56, "0": 5.3, "-1": 8.0, "-2": 9.54, "-3": 11.8}, "formation_energy_with_fermi_level_in_mid_gap_eV": 2.13, "growth_for_these_energies": {"favours_the_defect": "most", "chemical_potentials_from_elements_at_0_K_eV": {"Li": -3.0, "Si": -7.11}, "in_equilibrium_with": ["O₂ gas at 1000 K and 1 bar", "solid Li₂SiO₃ from the Materials Project", "solid ZrO₂ from the Materials Project"]}, "unpaired_electrons": {"+2": 1, "+1": 0, "0": 1, "-2": 1, "-3": 0}, "capture_of_a_carrier": {"charge_before": -2, "captures": "electron", "zero_phonon_line_eV": 4.18, "relaxation_energy_eV": 1.51, "mean_phonon_energy_meV": 64, "huang_rhys_factor": 23.4, "classical_barrier_to_nonradiative_capture_eV": 1.19, "emission_peak_if_radiative_eV": 2.68, "emission_width_at_300_K_eV": 0.8}}, "bader_charges": {"method": "Bader's partition of r²SCAN's density in our DFT code, on VASP's structures and spins, in units of e. They are usually much smaller than formal charges.", "by_the_cell's_charge": {"+3": {"guest": 0.89, "atom_that_it_replaces": 3.32, "nearest_neighbours": [{"element": "O", "count": 4, "mean_charge": -1.12, "in_the_perfect_crystal": -1.52}]}, "+2": {"guest": 0.88, "atom_that_it_replaces": 3.32, "nearest_neighbours": [{"element": "O", "count": 4, "mean_charge": -1.24, "in_the_perfect_crystal": -1.52}]}, "+1": {"guest": 0.88, "atom_that_it_replaces": 3.32, "nearest_neighbours": [{"element": "O", "count": 4, "mean_charge": -1.3, "in_the_perfect_crystal": -1.52}]}, "0": {"guest": 0.88, "atom_that_it_replaces": 3.32, "nearest_neighbours": [{"element": "O", "count": 4, "mean_charge": -1.42, "in_the_perfect_crystal": -1.52}]}, "−3": {"guest": 0.88, "atom_that_it_replaces": 3.32, "nearest_neighbours": [{"element": "O", "count": 4, "mean_charge": -1.28, "in_the_perfect_crystal": -1.52}]}}}, "second_code": {"method": "Our DFT code repeated the stable states in r²SCAN as single points on VASP's structures and spins, with its own PAW files and its own energies of the elements. It then searched each for a lower electronic state, with the spin free and the atoms held. The structures, the band edges, any change in a larger supercell and any hydrogen-like estimate are taken from the first calculation, so those aren't checked. For a localised carrier only the closed shell at its structure was repeated, since its energy is taken from that.", "levels_above_valence_band": {"(+2/+1)": {"VASP_eV": 1.25, "dft_eV": 1.33}, "(+1/0)": {"VASP_eV": 1.73, "dft_eV": 1.71, "difference_as_percent_of_the_gap": -0.3}, "(0/−2)": {"VASP_eV": 2.12, "dft_eV": 2.14, "difference_as_percent_of_the_gap": 0.3}, "(−2/−3)": {"VASP_eV": 2.27, "dft_eV": 2.22, "difference_as_percent_of_the_gap": -0.7}}, "formation_energy_from_the_elements_in_mid_gap": {"VASP_eV": 6.28, "dft_eV": 6.23, "difference_as_percent": -0.8}, "search_by_charge": {"+3": "It found no state more than 0.05 eV lower.", "+2": "It found no state more than 0.05 eV lower.", "+1": "It found no state more than 0.05 eV lower.", "0": "It found no state more than 0.05 eV lower.", "−3": "It found no state more than 0.05 eV lower."}}, "g0w0": {"method": "Our DFT code ran G₀W₀ from r²SCAN, without spin–orbit coupling, on the host's own cell, with a k-mesh of 3×3×3, and on the defect's closed shells, with the supercell's 96 sites and one k-point. A closed shell's quasiparticle gives the level with the atoms held, and our own code corrects that for the cell's size, taking its charge as a point. VASP's energy of the relaxation that follows is added where an electron leaves, and subtracted where one arrives. A level that takes several electrons at once is the mean of its steps. These levels weren't converged in the cell's size or checked against measurements, and a d or f level can depend strongly on the functional from which G₀W₀ starts.", "host's_gap_eV": 7.19, "levels": {"(+2/+1)": {"r²SCAN's_level_as_percent_of_HSE06's_gap": 19, "G₀W₀'s_level_above_its_valence_band_eV": 1.26, "as_percent_of_its_gap": 17, "steps": [{"from_charge": 1, "to_charge": 2, "G₀W₀'s_level_with_the_atoms_held_eV": 0.41, "r²SCAN's_relaxation_energy_eV": 0.88, "change_in_a_larger_supercell_eV": -0.03}]}, "(+1/0)": {"r²SCAN's_level_as_percent_of_HSE06's_gap": 27, "G₀W₀'s_level_above_its_valence_band_eV": 2.3, "as_percent_of_its_gap": 32, "steps": [{"from_charge": 1, "to_charge": 0, "G₀W₀'s_level_with_the_atoms_held_eV": 5.45, "r²SCAN's_relaxation_energy_eV": 3.07, "change_in_a_larger_supercell_eV": -0.07}]}}}}, "HSE06": {"method": {"name": "HSE06 supercell at one k-point, with the atoms relaxed from where r²SCAN left them after a search in PBEsol, and also from where the other hybrid did, and corrected for its size, with r²SCAN's changes of energy in a larger supercell of 252 atoms", "program": "Our DFT code, after the semilocal runs in VASP 6.6.1, with our own scripts for the search, the relaxations and the size correction", "known_error": "As it's run here, against 18 measured levels of s and p elements on a site (13 in Si or Ge), this method was 0.08 eV off on average, or 9% of the gap (36% at worst), and mostly too high, where guessing mid-gap is 32% off. That passed our mark. The tests of the method as it's run here weren't blind: the calculation, and our rules for which values count, were refined after results on those cases had been seen, though nothing was fitted to them. It usually binds a localised hole less deeply than the study in r²SCAN does."}, "values": {"host_band_gap_eV": 6.46, "stable_charges": [2, 1, 0, -3], "further_charges_may_be_stable": true, "transition_levels": [{"charges": "+2/+1", "above_valence_band_eV": 1.35, "below_conduction_band_eV": 5.11}, {"charges": "+1/0", "above_valence_band_eV": 1.73, "below_conduction_band_eV": 4.73}, {"charges": "0/-3", "above_valence_band_eV": 2.26, "below_conduction_band_eV": 4.2}]}, "second_code": {"method": "For a random sample, VASP repeated this study in HSE06 with its own PAW files, from the same structures of r²SCAN's, which it relaxed. It shares the host's gap, the step from the supercell's k-point to the valence-band top, the permittivity and r²SCAN's changes in a larger supercell. It tried only the spins that r²SCAN had, and made no search for a lower state.", "levels_above_valence_band": {"(+2/+1)": {"dft_eV": 1.35, "VASP_eV": 1.24, "difference_as_percent_of_the_gap": -1.7}, "(+1/0)": {"dft_eV": 1.73, "VASP_eV": 1.76, "difference_as_percent_of_the_gap": 0.6}, "(0/−3)": {"dft_eV": 2.26, "VASP_eV": 2.25, "difference_as_percent_of_the_gap": -0.2}}, "formation_energy_from_the_elements_in_mid_gap": {"dft_eV": 6.29, "VASP_eV": 6.38, "difference_as_percent": 1.5}}}, "DD-RSH-CAM": {"method": {"name": "DD-RSH-CAM supercell at one k-point, with the atoms relaxed from where r²SCAN left them after a search in PBEsol, and also from where the other hybrid did, and corrected for its size, with r²SCAN's changes of energy in a larger supercell of 252 atoms", "program": "Our DFT code, after the semilocal runs in VASP 6.6.1, with our own scripts for the search, the relaxations and the size correction", "known_error": "As it's run here, against 16 measured levels of s and p elements on a site (13 in Si or Ge), this method was 0.10 eV off on average, or 10% of the gap (42% at worst), and mostly too high, where guessing mid-gap is 31% off. That passed our mark. It gave no value for 2 more. The tests of the method as it's run here weren't blind: the calculation, and our rules for which values count, were refined after results on those cases had been seen, though nothing was fitted to them. Localised holes have come out over 1 eV too deep, which for Li in MgO is over 150% of the measured depth."}, "values": {"host_band_gap_eV": 8.0, "stable_charges": [2, 1, 0, -2, -3], "further_charges_may_be_stable": true, "transition_levels": [{"charges": "+2/+1", "above_valence_band_eV": 2.41, "below_conduction_band_eV": 5.58}, {"charges": "+1/0", "above_valence_band_eV": 2.49, "below_conduction_band_eV": 5.51}, {"charges": "0/-2", "above_valence_band_eV": 3.25, "below_conduction_band_eV": 4.74}, {"charges": "-2/-3", "above_valence_band_eV": 3.37, "below_conduction_band_eV": 4.63}]}, "second_code": {"method": "For a random sample, VASP repeated this study in DD-RSH-CAM with its own PAW files, from the same structures of r²SCAN's, which it relaxed. It shares the host's gap, the step from the supercell's k-point to the valence-band top, the permittivity and r²SCAN's changes in a larger supercell. It tried only the spins that r²SCAN had, and made no search for a lower state.", "levels_above_valence_band": {"(+2/+1)": {"dft_eV": 2.41, "VASP_eV": 2.27, "difference_as_percent_of_the_gap": -1.8}, "(+1/0)": {"dft_eV": 2.49, "VASP_eV": 2.54, "difference_as_percent_of_the_gap": 0.6}, "(0/−2)": {"dft_eV": 3.25, "VASP_eV": 3.21, "difference_as_percent_of_the_gap": -0.5}, "(−2/−3)": {"dft_eV": 3.37, "VASP_eV": 3.42, "difference_as_percent_of_the_gap": 0.6}}}}}, "formation_energy_from_the_elements_in_mid_gap": {"about": "The guest comes from its element at 0 K, and any atom that it replaces returns to its own, so no compound limits their chemical potentials. The Fermi level is in the middle of HSE06's gap, and each method has its own lowest charge there. The elements have r²SCAN's structures and magnetic orders in each method, but for weak moments and moves worth under 0.05 eV, and any change that r²SCAN found in a larger supercell is added in each. Unless it's noted otherwise, the r²SCAN and rev-vdW-DF2 values are VASP's, shifted by our DFT code's difference from it on single points in r²SCAN. The HSE06 value comes from the same code and supercells as its levels, with no dispersion forces. The rev-vdW-DF2 value comes from single points in VASP on r²SCAN's structures and spins, at each charge within 0.5 eV of the lowest in r²SCAN. HSE06's and rev-vdW-DF2's formation energies haven't been checked against measurements.", "r²SCAN": {"program": "VASP, shifted towards our DFT code", "charge": -3, "energy_eV": 6.23}, "HSE06": {"program": "our DFT code", "charge": -3, "energy_eV": 6.29, "by_charge_with_fermi_level_at_valence_band_top_eV": {"+2": 6.12, "+1": 7.47, "0": 9.2, "−3": 15.98}}, "rev-vdW-DF2": {"program": "VASP, shifted towards our DFT code", "charge": -3, "energy_eV": 5.79}, "agreement": {"on_the_sign": "they agree", "spread_eV": 0.5, "spread_as_percent_of_the_mean_size": 8}}, "explaining_quantities": {"about": "These are for the first supercell, and the charges that came out stable, except those whose energy is only an estimate. Each functional relaxes from the last one's structure, and stops once it's predicted to gain under 8 meV more (16 in r²SCAN, after its first step), so distances may be a few hundredths of an Å off its own minimum, or still the last one's. One k-point can split bonds that should be equal, by as much as 6% for a soft centre in a narrow gap, and so a splitting of that size doesn't show a real distortion. A guest's move off its site may be false too. Orbitals are Kohn–Sham ones at the supercell's one k-point, which misses the band edges, and count from that functional's own valence-band top with no correction for the cell's charge, so they aren't transition levels. The nearest atoms needn't all be bonded.", "host_band_edges_on_r²SCAN's_structure_with_the_mean_potentials_aligned": {"r²SCAN": {"valence_band_top_eV": 0.0, "conduction_band_bottom_eV": 5.23}, "HSE06": {"valence_band_top_eV": -0.82, "conduction_band_bottom_eV": 5.63}}, "host_static_permittivity_in_r²SCAN_principal_values": [11.9, 12.6, 12.6], "r²SCAN": {"moments_and_shares": "within VASP's atomic spheres", "nearest_atoms_of_the_replaced_atom_Å": {"O": [1.62, 1.62, 1.62, 1.62]}, "by_charge": {"+3": {"is_settled": false, "nearest_atoms_Å": {"O": [1.8, 1.89, 1.92, 1.94]}, "guest_off_its_site_Å": 1.84, "largest_move_of_a_host_atom_Å": 1.42, "the_cell's_moment_μB": 2, "moment_on_the_guest_μB": -0.01, "highest_filled_orbital": {"eV": -0.07, "percent_on_the_guest": 0}, "lowest_empty_orbital": {"eV": 0.62, "percent_on_the_guest": 0}}, "+2": {"nearest_atoms_Å": {"O": [1.77, 1.89, 1.9, 1.91]}, "guest_off_its_site_Å": 1.88, "largest_move_of_a_host_atom_Å": 1.6, "the_cell's_moment_μB": 1, "moment_on_the_guest_μB": 0.0, "highest_filled_orbital": {"eV": 0.06, "percent_on_the_guest": 0}, "lowest_empty_orbital": {"eV": 0.88, "percent_on_the_guest": 0}}, "+1": {"nearest_atoms_Å": {"O": [1.75, 1.86, 1.96, 1.98]}, "guest_off_its_site_Å": 1.76, "largest_move_of_a_host_atom_Å": 1.6, "the_cell's_moment_μB": 0, "highest_filled_orbital": {"eV": 0.74, "percent_on_the_guest": 1}, "lowest_empty_orbital": {"eV": 3.52, "percent_on_the_guest": 0}}, "0": {"nearest_atoms_Å": {"O": [1.75, 1.77, 2.04, 2.06]}, "guest_off_its_site_Å": 1.66, "largest_move_of_a_host_atom_Å": 1.32, "the_cell's_moment_μB": 1, "moment_on_the_guest_μB": 0.0, "highest_filled_orbital": {"eV": 1.21, "percent_on_the_guest": 0}, "lowest_empty_orbital": {"eV": 2.84, "percent_on_the_guest": 0}}, "-2": {"nearest_atoms_Å": {"O": [1.78, 1.78, 1.78, 1.92]}, "guest_off_its_site_Å": 0.04, "largest_move_of_a_host_atom_Å": 0.29, "percent_of_the_trapped_carrier_on_the_guest": 3}, "-3": {"nearest_atoms_Å": {"O": [1.78, 1.79, 1.8, 1.8]}, "guest_off_its_site_Å": 0.02, "largest_move_of_a_host_atom_Å": 0.18, "the_cell's_moment_μB": 0, "highest_filled_orbital": {"eV": 0.26, "percent_on_the_guest": 0}, "lowest_empty_orbital": {"eV": 5.21, "percent_on_the_guest": 0}}}}, "HSE06": {"moments_and_shares": "Hirshfeld's and Voronoi's, in our DFT code", "nearest_atoms_of_the_replaced_atom_Å": {"O": [1.62, 1.62, 1.62, 1.62]}, "by_charge": {"+3": {"is_settled": false, "nearest_atoms_Å": {"O": [1.8, 1.87, 1.87, 1.88]}, "guest_off_its_site_Å": 1.93, "largest_move_of_a_host_atom_Å": 1.53, "the_cell's_moment_μB": 2, "moment_on_the_guest_μB": 0.01, "highest_filled_orbital": {"eV": -0.04, "percent_on_the_guest": 0}, "lowest_empty_orbital": {"eV": 2.28, "percent_on_the_guest": 2}}, "+2": {"nearest_atoms_Å": {"O": [1.76, 1.89, 1.9, 1.91]}, "guest_off_its_site_Å": 1.87, "largest_move_of_a_host_atom_Å": 1.59, "the_cell's_moment_μB": 1, "moment_on_the_guest_μB": 0.0, "highest_filled_orbital": {"eV": 0.11, "percent_on_the_guest": 1}, "lowest_empty_orbital": {"eV": 2.59, "percent_on_the_guest": 1}}, "+1": {"nearest_atoms_Å": {"O": [1.76, 1.84, 1.94, 1.97]}, "guest_off_its_site_Å": 1.77, "largest_move_of_a_host_atom_Å": 1.58, "the_cell's_moment_μB": 0, "highest_filled_orbital": {"eV": 0.97, "percent_on_the_guest": 1}, "lowest_empty_orbital": {"eV": 5.39, "percent_on_the_guest": 0}}, "0": {"nearest_atoms_Å": {"O": [1.76, 1.77, 2.03, 2.04]}, "guest_off_its_site_Å": 1.66, "largest_move_of_a_host_atom_Å": 1.4, "the_cell's_moment_μB": 1, "moment_on_the_guest_μB": 0.0, "highest_filled_orbital": {"eV": 1.36, "percent_on_the_guest": 0}, "lowest_empty_orbital": {"eV": 4.64, "percent_on_the_guest": 0}}, "-3": {"nearest_atoms_Å": {"O": [1.8, 1.8, 1.81, 1.81]}, "guest_off_its_site_Å": 0.01, "largest_move_of_a_host_atom_Å": 0.2, "the_cell's_moment_μB": 0, "highest_filled_orbital": {"eV": 0.33, "percent_on_the_guest": 0}, "lowest_empty_orbital": {"eV": 6.44, "percent_on_the_guest": 0}}}}, "DD-RSH-CAM": {"moments_and_shares": "Hirshfeld's and Voronoi's, in our DFT code", "nearest_atoms_of_the_replaced_atom_Å": {"O": [1.62, 1.62, 1.62, 1.62]}, "by_charge": {"+3": {"is_settled": false, "nearest_atoms_Å": {"O": [1.8, 1.86, 1.87, 1.89]}, "guest_off_its_site_Å": 1.93, "largest_move_of_a_host_atom_Å": 1.55, "the_cell's_moment_μB": 2, "moment_on_the_guest_μB": 0.01, "highest_filled_orbital": {"eV": -0.03, "percent_on_the_guest": 0}, "lowest_empty_orbital": {"eV": 4.49, "percent_on_the_guest": 1}}, "+2": {"nearest_atoms_Å": {"O": [1.75, 1.89, 1.9, 1.91]}, "guest_off_its_site_Å": 1.86, "largest_move_of_a_host_atom_Å": 1.62, "the_cell's_moment_μB": 1, "moment_on_the_guest_μB": 0.0, "highest_filled_orbital": {"eV": 0.16, "percent_on_the_guest": 1}, "lowest_empty_orbital": {"eV": 4.63, "percent_on_the_guest": 1}}, "+1": {"nearest_atoms_Å": {"O": [1.75, 1.84, 1.94, 1.97]}, "guest_off_its_site_Å": 1.76, "largest_move_of_a_host_atom_Å": 1.59, "the_cell's_moment_μB": 0, "highest_filled_orbital": {"eV": 0.99, "percent_on_the_guest": 1}, "lowest_empty_orbital": {"eV": 7.03, "percent_on_the_guest": 0}}, "0": {"nearest_atoms_Å": {"O": [1.76, 1.77, 2.03, 2.04]}, "guest_off_its_site_Å": 1.66, "largest_move_of_a_host_atom_Å": 1.45, "the_cell's_moment_μB": 1, "moment_on_the_guest_μB": 0.0, "highest_filled_orbital": {"eV": 1.25, "percent_on_the_guest": 0}, "lowest_empty_orbital": {"eV": 6.8, "percent_on_the_guest": 0}}, "-2": {"nearest_atoms_Å": {"O": [1.78, 1.79, 1.8, 1.86]}, "guest_off_its_site_Å": 0.16, "largest_move_of_a_host_atom_Å": 0.27, "the_cell's_moment_μB": 1, "moment_on_the_guest_μB": 0.01, "highest_filled_orbital": {"eV": 0.36, "percent_on_the_guest": 1}, "lowest_empty_orbital": {"eV": 4.97, "percent_on_the_guest": 1}}, "-3": {"nearest_atoms_Å": {"O": [1.81, 1.82, 1.82, 1.82]}, "guest_off_its_site_Å": 0.01, "largest_move_of_a_host_atom_Å": 0.22, "the_cell's_moment_μB": 0, "highest_filled_orbital": {"eV": 0.38, "percent_on_the_guest": 0}, "lowest_empty_orbital": {"eV": 7.95, "percent_on_the_guest": 0}}}}}, "structure": {"host": {"relaxed_in": "r²SCAN", "relaxed_by": "our DFT code", "origin_choice": 2, "cell": {"a": 6.623, "c": 5.988}, "sites": [["Zr", "4a", 0, 0.75, 0.125], ["Si", "4b", 0, 0.25, 0.375], ["O", "16h", 0, 0.066, 0.1958]], "starting_structure": "a measured one from the Crystallography Open Database"}, "defect_in_r²SCAN": {"supercell_vectors_Å": [[6.623, -6.623, 5.988], [6.623, 6.623, 5.988], [-6.623, -6.623, 5.988]], "the_16_nearest_atoms_from_the_guest_by_charge_Å": {"+3, not settled": [["O", -1.27, 0.0, -1.28], ["O", 1.86, -0.16, -0.32], ["O", -0.05, 1.86, 0.48], ["O", -1.18, -1.2, 0.95], ["Si", -1.29, 1.95, 1.55], ["Si", 2.01, -1.37, -1.44], ["O", 0.81, 1.99, -1.87], ["O", -1.78, -2.2, 0.25], ["Zr", -1.33, 2.09, -1.48], ["O", -1.12, -2.52, -0.86], ["Zr", 2.08, 2.03, 0.05], ["O", 2.04, 0.72, 1.97], ["O", 0.79, -1.38, -2.51], ["O", -1.27, 0.7, 2.6], ["Zr", 2.22, -1.38, 1.57], ["O", -2.49, 1.97, 0.46]], "+2": [["O", -1.33, -0.04, -1.16], ["O", -0.49, -1.42, 1.15], ["O", -0.08, 1.82, 0.55], ["O", 1.88, -0.16, -0.26], ["O", -1.4, -2.24, 0.47], ["Zr", -1.35, 1.94, -1.46], ["O", 0.8, 1.97, -1.8], ["Si", 2.02, -1.37, -1.37], ["Si", -1.32, 1.92, 1.61], ["O", -1.04, -2.53, -0.76], ["Zr", 2.05, 2.02, 0.12], ["O", 0.81, -1.37, -2.44], ["O", 2.01, 0.71, 2.04], ["Zr", 2.14, -1.4, 1.63], ["O", -1.34, 0.66, 2.66], ["O", -2.53, 1.97, 0.54]], "+1": [["O", -1.27, 0.06, -1.2], ["O", -0.18, -1.44, 1.17], ["O", 0.0, 1.9, 0.48], ["O", 1.95, -0.09, -0.34], ["O", -1.31, -2.14, 0.39], ["Si", -1.24, 2.0, 1.54], ["Zr", -1.27, 2.01, -1.53], ["O", -0.99, -2.5, -0.92], ["Si", 2.1, -1.31, -1.44], ["O", 0.88, 2.05, -1.87], ["Zr", 2.12, 2.07, 0.06], ["O", -1.27, 0.74, 2.58], ["O", 0.9, -1.29, -2.51], ["Zr", 2.14, -1.34, 1.56], ["O", 2.09, 0.78, 1.97], ["O", -2.46, 2.07, 0.48]], "0": [["O", -1.16, 0.14, -1.31], ["O", 0.11, -1.19, 1.31], ["O", 0.07, 1.99, 0.41], ["O", 2.01, 0.03, -0.44], ["O", -1.9, -2.0, 0.13], ["Si", -1.18, 2.11, 1.46], ["Si", 2.14, -1.21, -1.49], ["Zr", -1.19, 2.09, -1.61], ["Zr", 2.11, -1.22, 1.56], ["O", -1.24, 0.88, 2.52], ["O", -1.41, -2.42, -1.05], ["O", 0.93, -1.27, -2.56], ["O", 2.19, 0.9, 1.9], ["Zr", 2.18, 2.15, -0.03], ["O", 0.94, 2.19, -1.95], ["O", -2.39, 2.15, 0.39]], "-2": [["O", 0.0, 1.24, -1.27], ["O", -1.29, -0.07, 1.23], ["O", 1.29, -0.07, 1.23], ["O", 0.0, -1.4, -1.31], ["Zr", 0.0, -0.04, 2.88], ["Zr", 0.0, 0.08, -2.96], ["O", 0.0, 2.08, 2.59], ["O", -2.11, -0.02, -2.58], ["O", 2.11, -0.02, -2.58], ["O", 0.0, -2.17, 2.61], ["O", 1.23, 3.26, 0.44], ["O", -1.23, 3.26, 0.44], ["Zr", 0.0, 3.19, -1.53], ["O", -3.3, 1.19, -0.42], ["O", 3.31, 1.19, -0.42], ["O", 3.29, -1.27, -0.44]], "-3": [["O", 0.0, 1.28, -1.23], ["O", 1.3, -0.02, 1.24], ["O", -1.3, -0.02, 1.24], ["O", 0.0, -1.32, -1.23], ["Zr", 0.0, -0.02, -2.86], ["Zr", -0.01, -0.02, 2.87], ["O", 0.0, 2.11, 2.59], ["O", 2.13, -0.02, -2.59], ["O", -2.13, -0.02, -2.59], ["O", 0.0, -2.15, 2.59], ["O", 1.23, 3.29, 0.44], ["Zr", 0.0, 3.19, -1.54], ["O", -1.23, 3.29, 0.44], ["O", 3.3, 1.21, -0.43], ["Zr", 3.2, -0.02, 1.54], ["O", -3.31, 1.21, -0.43]]}}}, "notes": {"on all the methods": ["Charges from +3 to −3 were calculated, in a supercell of 96 atoms whose images lie 11.1 Å apart. There, at one mean-value k-point, away from Γ, VASP relaxed 105 defect structures with PBEsol, and then, with r²SCAN, the best at each charge that the defect held. A relaxation stops, often at its first step in the second functional, once it is predicted to gain under 4 meV more in the first or 8 meV in the second (16 after its first step), and that gain is counted. One that runs out of steps may have up to 50 meV left. The size correction (after Kumagai and Oba) uses a static permittivity of 11.9 to 12.6 by axis. Of the structures in PBEsol, 56 began from random distortions, at charges of +3, +2, +1, 0, −2 and −3, and 17 of these came to no usable end. Where PBEsol left other forms near the best there, the lowest few were relaxed in r²SCAN too. Last, six in PBEsol began from the best structure of a nearby charge. That stage, with its finds carried to nearby charges, lowered the first supercell's own state by 0.05 eV at +3 and 0.21 eV at −2. Afterwards the best structure was relaxed again in r²SCAN with another net moment: 2 μB at +3. Such starting structures were picked by the spins that a hybrid or a second code had found in a first pass, by close d orbitals, or by the next charge's new spin. That gave a lower state, in the first supercell by 0.38 eV at +3 (from 0 to 2 μB).", "This Li has no valence electron left to give once the defect's charge is −3, so at +1 the further holes are on the host's atoms.", "Only the nearest neighbours are listed, so longer bonds may be left out.", "Every value leaves out spin–orbit coupling, which in r²SCAN hardly changes the host's gap.", "The host was relaxed with its symmetry kept. On a coarser k-mesh that both codes took, VASP's gap with the supercell's PAW files differs from our DFT code's in HSE06 by +0.007 eV (+0.1%), and in DD-RSH-CAM by +0.024 eV (+0.3%).", "DD-RSH-CAM's share of exact exchange comes from the electronic permittivity in r²SCAN, and wasn't made self-consistent. Fitted to the screening in the random-phase approximation on r²SCAN's bands, its inverse range is 1.47 Å⁻¹.", "The search can still miss a lower structure. In 91 settled defects of a random sample, twelve further random starting structures at each charge that they held lowered the least energy at some Fermi level by over 0.1 eV in 11, in r²SCAN's first supercell. The median of those falls was 0.4 eV (17% of the gap), and the largest 1.9 eV. Counting unstable charges too, 27 of 424 states fell by over 0.1 eV. This record's values include no such further random structures.", "At a charge of +3 and −2, the stage with random starts replaced the search's earlier state, for a gain of under 0.5 eV. That earlier state didn't go on to any larger supercell or hybrid, where it could be the lower. ", "To scale any error here, 0.1 eV is 1.6% of this crystal's gap in HSE06. The tests and other runs of ours that the methods' notes cite mostly used earlier builds of the programs."], "on r²SCAN": ["Aligned by the mean electrostatic potential, HSE06's valence-band top lies 0.82 eV below r²SCAN's, and its conduction-band bottom 0.40 eV above r²SCAN's, whose gap is 5.23 eV with the supercell's settings. Unless it is said below, a deep level stays put while those edges move, so its depth changes by that edge's shift.", "With r²SCAN, VASP also relaxed the states that are stable or nearly so in a larger supercell, of 252 atoms whose images lie 14.5 Å apart, and corrected them likewise. That changed their energies by −0.07 eV at +3, +0.05 eV at +2, +0.02 eV at +1, −0.05 eV at 0, −0.03 eV at −1, +0.03 eV at −2, +0.01 eV at −2 with the hole trapped and +0.09 eV at −3. The results include those changes, while the structures and the relaxation that follows a capture are the first cell's. Any other charge takes the change of the nearest one that was repeated without a trapped carrier. Counting from the valence-band top, the first cell alone gave (+3/+2) at 0.40 eV; (+2/+1) at 1.28 eV; (+1/0) at 1.81 eV; (0/−2) at 2.09 eV; (−2/−3) at 2.18 eV. Not all of that is settled. A still larger cell might move (+3/+2) by up to as much again, either way.", "The level (0/−2) takes more than one electron at once (negative U), and there the charge −1 lies 0.58 eV higher. At the level (−2/−3) the hole is localised on a single O (one with 1 Li and 2 Zr neighbours). Its energy is taken from the orbital that it empties, in the distorted cell with that orbital filled, since r²SCAN would spread it out, and moves with the valence-band top from r²SCAN to HSE06.", "At a charge of −3, it has 4 O at 1.79 Å, where Si had 4 O at 1.62 Å. At a charge of 0, with one unpaired electron and 89% of the atoms' spin on two O, it has 4 O at 1.75 to 2.06 Å, where Si had 4 O at 1.62 Å (of which 2 O are now 2.76 to 2.99 Å away), and lies 1.7 Å off the site, and one O atom has moved 1.3 Å off its site, and two O have formed a bond of 1.34 Å. At a charge of +1, it has 4 O at 1.75 to 1.98 Å, where Si had 4 O at 1.62 Å (of which 2 O are now 2.54 to 2.84 Å away), and lies 1.8 Å off the site, and one O atom has moved 1.6 Å off its site, and two O have formed a bond of 1.39 Å. At a charge of +2, with one unpaired electron and 88% of the atoms' spin on three O, it has 4 O at 1.77 to 1.91 Å, where Si had 4 O at 1.62 Å (of which 2 O are now 2.68 to 2.84 Å away), and lies 1.9 Å off the site, and one O atom has moved 1.6 Å off its site, and two O have formed a bond of 1.32 Å. At a charge of +3, with two unpaired electrons and 58% of the atoms' spin on two O, it has 4 O at 1.80 to 1.94 Å, where Si had 4 O at 1.62 Å (of which 2 O are now 2.85 to 2.89 Å away), and lies 1.8 Å off the site, and 2 O atoms have moved 1.2 to 1.4 Å off their sites, and two O have formed a bond of 1.33 Å. At a charge of −2 the defect has the localised hole. 69% of its orbital is on one O, with 12% on another O nearby. The first O's bond to Li, of 1.80 Å, lengthens by 0.11 Å, and its 2 bonds to Zr, of 1.93 to 2.08 Å, lengthen by 0.13 Å.", "At a charge of −2 the defect can capture an electron from the conduction-band bottom, which frees 4.18 eV. The atoms then move, by 2.8 amu^½ Å in mass-weighted distance, and give 1.51 eV to phonons, so the emission peaks at 2.68 eV. Of that relaxation, 0.42 eV is the correction for the cell's size, mostly for the ions' polarisation beyond it. The motion and its forces are only those within the cell. By the forces that set off that motion, the phonons' mean energy is 64 meV, and so the Huang–Rhys factor is 23. That makes the band 0.73 eV wide at half its height in the cold, and 0.80 eV at 300 K. The two states' parabolas cross 1.2 eV up, which is the classical barrier to capture without light. Any error in HSE06's gap passes into these energies. Stiff modes rule the phonons' mean energy, so the Huang–Rhys factor is a lower bound. The electron is taken from its band's edge, though by this method it first traps itself in this crystal, by 0.57 eV, which would lower the zero-phonon line by as much. In our tests of an earlier version of this method in GaN, emission peaks were 0.15 to 0.9 eV too low, or 4 to 26% of its gap.", "At a charge of +3 the last hole lies on the host, is repelled by the defect, and is bound by less than the valence-band top moves from r²SCAN to HSE06, so that charge isn't counted. By this method a hole also traps itself in the perfect crystal, by 0.32 eV, so no more than the rest of its depth binds it to the defect. Whether a charge more positive than +2 is stable isn't known, since that turns on an energy that this method can't give.", "These numbers aren't settled, and are only for information. With the Fermi level at the valence-band top, the formation energy came out at 1.79 eV at a charge of +3. Counted from the valence-band top, the runs put the level (+3/+2) at 0.52 eV.", "O₂ is taken as no richer than at 1000 K and 1 bar, and all else is at 0 K. With the Fermi level less than 2.51 eV below the conduction-band bottom its energy is below zero, so it would form until it had pushed the Fermi level back.", "The size correction reaches 1.6 eV in the first supercell, so the energy at a charge of −3 is less sure. HSE06 often makes so wide a gap too narrow, by a few tenths of an eV or, in the widest, by over 2 eV, so levels may lie further from one edge or both than is given, and one just inside the true gap may be missed. The edges' error also passes into the formation energies of charged states, and of those with a shallow or localised carrier.", "The chemical potentials rest on energies at 0 K in r²SCAN, by our DFT code, of the elements, the host and any competing phases, each relaxed within its symmetry and searched for lower magnetic states in small cells. Those phases were picked from lists of known and predicted crystals by earlier calculations and learned potentials' estimates, so one may have been missed. Unmeasured cells that seem to be only the host with a little of the guest weren't counted.", "Between the charges +3 and +2 this Li's Bader charge changes by only 0.01 e, so the carriers that make that difference probably lie mostly on the host's atoms.", "Between the charges +2 and +1 this Li's Bader charge changes by only 0.01 e, so the carriers that make that difference probably lie mostly on the host's atoms.", "Between the charges +1 and 0 this Li's Bader charge changes by only 0.01 e, so the carriers that make that difference probably lie mostly on the host's atoms.", "Between the charges 0 and −3 this Li's Bader charge changes by only 0.01 e, so the carriers that make that difference probably lie mostly on the host's atoms."], "on HSE06": ["Our DFT code then relaxed the perfect cell and twelve of the defect's structures in HSE06, on the same lattice. The perfect cell's atoms moved by up to 0.01 Å, which gained 0.02 eV, and the defect's structures were given the same moves beforehand. The valence-band top and the gap of 6.46 eV are HSE06's by our DFT code for the crystal's own cell, whose atoms were relaxed likewise, but on a k-mesh and with its symmetry kept. That widened the gap by 0.01 eV.", "A charge of +3 isn't counted, since in r²SCAN the last carrier at +3 lies on the host, and is repelled by the defect.", "At each structure's end our DFT code searched for a lower electronic state, with the net spin free. The atoms were held in that search, so it can miss a state that is lower only once they have moved. For the states that count it found none more than 0.03 eV lower.", "At a charge of +3 the defect was also relaxed from the structure and spin that it has in DD-RSH-CAM, which gave the state that counts, whose gain on relaxing is from there. At a charge of −1 the defect was also relaxed from the structure and spin that it has in DD-RSH-CAM, which gave the state that counts, whose gain on relaxing is from there.", "With r²SCAN, VASP also relaxed the states that are stable or nearly so in a larger supercell, of 252 atoms whose images lie 14.5 Å apart, and corrected them likewise. That changed their energies by −0.07 eV at +3, +0.05 eV at +2, +0.02 eV at +1, −0.05 eV at 0, −0.03 eV at −1, +0.01 eV at −2 and +0.09 eV at −3. HSE06 wasn't run in that cell, and its energies at those charges are given the same changes. A still larger cell might move a level by up to as much again, either way. Any other charge takes the change of the nearest one that was repeated without a trapped carrier. Where its own hole is spread and not trapped, that state takes the change of the one without it.", "As the Fermi level rises through the gap, the defect's charge seems to go from +3 to +2, then +1, then 0, then −3. (+3/+2) isn't settled, and came out 0.62 eV above the valence-band top and 5.83 eV below the conduction-band bottom. (+2/+1) lies 1.35 eV above the valence-band top and 5.11 eV below the conduction-band bottom. (+1/0) lies 1.73 eV above the valence-band top and 4.73 eV below the conduction-band bottom. (0/−3) lies 2.26 eV above the valence-band top and 4.20 eV below the conduction-band bottom. It takes more than one electron at once (negative U), and there the charge −1 lies 0.62 eV higher and −2 lies 0.17 eV higher.", "Counting from the valence-band top, the study from r²SCAN's energies, in HSE06's gap of 6.45 eV on r²SCAN's structure, has (+3/+2) at 0.52 eV; (+2/+1) at 1.25 eV; (+1/0) at 1.73 eV; (0/−2) at 2.12 eV; (−2/−3) at 2.26 eV. That study's energy at a charge of −2 isn't plain r²SCAN's, whose self-interaction tends to spread a carrier. The trapped hole's energy is taken from its orbital, as calculated in the same structure without that carrier. Not all of that study's levels are settled.", "At a charge of −3, it has 4 O at 1.81 Å, where Si had 4 O at 1.62 Å. At a charge of 0, with one unpaired electron and 91% of the atoms' spin on two O, it has 4 O at 1.76 to 2.04 Å, where Si had 4 O at 1.62 Å (of which 2 O are now 2.74 to 2.99 Å away), and lies 1.7 Å off the site, and one O atom has moved 1.4 Å off its site, and two O have formed a bond of 1.30 Å. At a charge of +1, it has 4 O at 1.76 to 1.97 Å, where Si had 4 O at 1.62 Å (of which 2 O are now 2.52 to 2.83 Å away), and lies 1.8 Å off the site, and one O atom has moved 1.6 Å off its site, and two O have formed a bond of 1.37 Å. At a charge of +2, with one unpaired electron and 91% of the atoms' spin on three O, it has 4 O at 1.76 to 1.91 Å, where Si had 4 O at 1.62 Å (of which 2 O are now 2.65 to 2.82 Å away), and lies 1.9 Å off the site, and one O atom has moved 1.6 Å off its site, and two O have formed a bond of 1.28 Å. At a charge of +3, with two unpaired electrons and 62% of the atoms' spin on two O, it has 4 O at 1.80 to 1.88 Å, where Si had 4 O at 1.62 Å (of which 2 O are now 2.71 to 2.92 Å away), and lies 1.9 Å off the site, and one O atom has moved 1.5 Å off its site, and two O have formed a bond of 1.27 Å.", "The defect's own relaxation in HSE06 gained 0.03 eV at +3, 0.12 eV at +2, 0.08 eV at +1, 0.09 eV at 0, 0.02 eV at −1, 0.03 eV at −2 and 0.01 eV at −3. With self-interaction taken out, the study in r²SCAN traps a hole 2.26 eV from the valence-band top, at a charge of −2. Methods can differ by half an eV or more on such a carrier, even on one structure.", "The following capture's numbers are only for information, and aren't settled, since one of its two states isn't counted as stable. At a charge of −2 the defect can capture an electron from the conduction-band bottom, which frees 4.37 eV. Of that relaxation, 0.40 eV is the correction for the cell's size, mostly for the ions' polarisation beyond it. The motion and its forces are only those within the cell. By the forces that set off that motion, the phonons' mean energy is 59 meV, and so the Huang–Rhys factor is 28. That makes the band 0.73 eV wide at half its height in the cold, and 0.81 eV at 300 K. The two states' parabolas cross 1.2 eV up, which is the classical barrier to capture without light. Any error in HSE06's gap passes into these energies. This capture is at the level (−2/−3), 2.09 eV above the valence-band top and 4.37 eV below the conduction-band bottom. That isn't among the levels above, since the state at a charge of −2 misses being stable by 0.17 eV where it comes nearest. In that state, with one unpaired electron and 86% of the atoms' spin on one O, it has 4 O at 1.77 to 1.85 Å, where Si had 4 O at 1.62 Å.", "HSE06 often makes so wide a gap too narrow, by a few tenths of an eV or, in the widest, by over 2 eV, so levels may lie further from one edge or both than is given, and one just inside the true gap may be missed.", "The search can miss holes that are trapped on separate anions, and the hybrid was given a further start for them only where its notes say so, on one choice of atoms. So a state with several holes may lie lower than any here, by some tenths of an eV or more, which would move or add levels on the valence band's side."], "on DD-RSH-CAM": ["Our DFT code then relaxed the perfect cell and eleven of the defect's structures in DD-RSH-CAM, on the same lattice. The perfect cell's atoms moved by up to 0.01 Å, which gained 0.13 eV, and the defect's structures were given the same moves beforehand. The valence-band top and the gap of 8.00 eV are DD-RSH-CAM's by our DFT code for the crystal's own cell, whose atoms were relaxed likewise, but on a k-mesh and with its symmetry kept. That narrowed the gap by 0.01 eV. DD-RSH-CAM's share of exact exchange falls from 100% at short range to 26% at long range, which is the inverse of the crystal's electronic permittivity, and is half way between at 0.3 Å. Where a band edge is made of d levels whose shell isn't full, DD-RSH-CAM's gap can be far too wide: by 1 to 3 eV in the monoxides from MnO to NiO (Liu et al., 2020, J. Phys.: Condens. Matter 32, 015502). In our tests it is 0.7 eV too wide in TiO₂, whose shell is empty, and in LiCoO₂, whose cobalt has no moment, it is 6.5 eV where HSE06 gives 4.2.", "A charge of +3 isn't counted, since in r²SCAN the last carrier at +3 lies on the host, and is repelled by the defect.", "At each structure's end our DFT code searched for a lower electronic state, with the net spin free. The atoms were held in that search, so it can miss a state that is lower only once they have moved. For the states that count it found none more than 0.03 eV lower.", "At a charge of +3 the defect was also relaxed from the structure and spin that it has in HSE06, which gave no clearly lower state that it holds tightly.", "With r²SCAN, VASP also relaxed the states that are stable or nearly so in a larger supercell, of 252 atoms whose images lie 14.5 Å apart, and corrected them likewise. That changed their energies by −0.07 eV at +3, +0.05 eV at +2, +0.02 eV at +1, −0.05 eV at 0, −0.03 eV at −1, +0.01 eV at −2 and +0.09 eV at −3. DD-RSH-CAM wasn't run in that cell, and its energies at those charges are given the same changes. A still larger cell might move a level by up to as much again, either way. Any other charge takes the change of the nearest one that was repeated without a trapped carrier. Where its own hole is spread and not trapped, that state takes the change of the one without it.", "As the Fermi level rises through the gap, the defect's charge seems to go from +3 to +2, then +1, then 0, then −2, then −3. (+3/+2) isn't settled, and came out 1.87 eV above the valence-band top and 6.12 eV below the conduction-band bottom. (+2/+1) lies 2.41 eV above the valence-band top and 5.58 eV below the conduction-band bottom. (+1/0) lies 2.49 eV above the valence-band top and 5.51 eV below the conduction-band bottom. (0/−2) lies 3.25 eV above the valence-band top and 4.74 eV below the conduction-band bottom. It takes more than one electron at once (negative U), and there the charge −1 lies 0.16 eV higher. (−2/−3) lies 3.37 eV above the valence-band top and 4.63 eV below the conduction-band bottom.", "Counting from the valence-band top, the study from r²SCAN's energies, in HSE06's gap of 6.4 eV, has (+3/+2) at 0.52 eV; (+2/+1) at 1.25 eV; (+1/0) at 1.73 eV; (0/−2) at 2.12 eV; (−2/−3) at 2.26 eV. That puts (+3/+2) 5.93 eV, (+2/+1) 5.20 eV, (+1/0) 4.72 eV, (0/−2) 4.33 eV and (−2/−3) 4.18 eV below HSE06's conduction-band bottom. That study's energy at a charge of −2 isn't plain r²SCAN's, whose self-interaction tends to spread a carrier. The trapped hole's energy is taken from its orbital, as calculated in the same structure without that carrier. Not all of that study's levels are settled.", "At a charge of −3, it has 4 O at 1.82 Å, where Si had 4 O at 1.62 Å. At a charge of −2, with one unpaired electron and 90% of the atoms' spin on one O, it has 4 O at 1.78 to 1.86 Å, where Si had 4 O at 1.62 Å. At a charge of 0, with one unpaired electron and 68% of the atoms' spin on one O, it has 4 O at 1.76 to 2.04 Å, where Si had 4 O at 1.62 Å (of which 2 O are now 2.71 to 2.99 Å away), and lies 1.7 Å off the site, and one O atom has moved 1.5 Å off its site, and two O have formed a bond of 1.29 Å. At a charge of +1, it has 4 O at 1.75 to 1.97 Å, where Si had 4 O at 1.62 Å (of which 2 O are now 2.50 to 2.82 Å away), and lies 1.8 Å off the site, and one O atom has moved 1.6 Å off its site, and two O have formed a bond of 1.37 Å. At a charge of +2, with one unpaired electron and 79% of the atoms' spin on two O, it has 4 O at 1.75 to 1.91 Å, where Si had 4 O at 1.62 Å (of which 2 O are now 2.64 to 2.79 Å away), and lies 1.9 Å off the site, and one O atom has moved 1.6 Å off its site, and two O have formed a bond of 1.26 Å.", "The defect's own relaxation in DD-RSH-CAM gained 0.30 eV at +3, 0.25 eV at +2, 0.17 eV at +1, 0.19 eV at 0, 0.30 eV at −1, 0.08 eV at −2 and 0.05 eV at −3. With self-interaction taken out, the study in r²SCAN traps a hole 2.26 eV from the valence-band top, at a charge of −2. Methods can differ by half an eV or more on such a carrier, even on one structure.", "The following capture's numbers are only for information, and aren't settled, since one of its two states isn't counted as stable. At a charge of 0 the defect can capture an electron from the conduction-band bottom, which frees 4.58 eV. The atoms then rearrange, by 7.7 amu^½ Å in mass-weighted distance, and give 3.92 eV to phonons, so the emission peaks at 0.66 eV. Of that relaxation, 0.30 eV is the correction for the cell's size, mostly for the ions' polarisation beyond it. The motion and its forces are only those within the cell. An atom moves by 1.5 Å or more, even to the nearest copy of the final structure. Any error in DD-RSH-CAM's gap passes into these energies. So this capture's relaxation probably includes a step from one well to another, which one pair of parabolas doesn't describe, and no phonon energy, Huang–Rhys factor, barrier or width is given. This capture is at the level (0/−1), 3.42 eV above the valence-band top and 4.58 eV below the conduction-band bottom. That isn't among the levels above, since the state at a charge of −1 misses being stable by 0.16 eV where it comes nearest. In that state, with two unpaired electrons and 90% of the atoms' spin on two O, it has 4 O at 1.74 to 1.88 Å, where Si had 4 O at 1.62 Å, and lies 0.3 Å off the site.", "The charge +1 is stable by only 0.04 eV, which is within this method's error, so it may not be stable at all.", "The search can miss holes that are trapped on separate anions, and the hybrid was given a further start for them only where its notes say so, on one choice of atoms. So a state with several holes may lie lower than any here, by some tenths of an eV or more, which would move or add levels on the valence band's side."]}, "run_times": ["HSE06 single point, with a search for lower states, in our DFT code, 2 runs (96 atoms): 240 to 424 s each on 8 vCPUs (AMD EPYC).", "HSE06 relaxation, with a search for lower states, in our DFT code, 13 runs (96 atoms): 509 to 3,289 s each on 8 vCPUs (AMD EPYC, Intel Xeon).", "HSE06 band edges of the host in our DFT code (12 atoms): 14 s on 16 vCPUs (AMD EPYC).", "HSE06 relaxation of the host's own cell in our DFT code (12 atoms): 37 s on 8 vCPUs (Intel Xeon).", "HSE06 band edges of the host in our DFT code (12 atoms): 145 s on 8 vCPUs (Intel Xeon).", "DD-RSH-CAM single point, with a search for lower states, in our DFT code, 2 runs (96 atoms): 769 to 1,714 s each on 8 vCPUs (AMD EPYC).", "DD-RSH-CAM relaxation, with a search for lower states, in our DFT code, 12 runs (96 atoms): 606 to 10,854 s each on 8 vCPUs (AMD EPYC, Intel Xeon).", "DD-RSH-CAM band edges of the host in our DFT code (12 atoms): 18 s on 16 vCPUs (AMD EPYC).", "DD-RSH-CAM relaxation of the host's own cell in our DFT code (12 atoms): 68 s on 8 vCPUs (AMD EPYC).", "DD-RSH-CAM band edges of the host in our DFT code (12 atoms): 216 s on 8 vCPUs (Intel Xeon).", "HSE06 single point of a reference in our DFT code, 2 runs (1 to 2 atoms): 10 to 11 s each on 8 vCPUs (AMD EPYC).", "r²SCAN single point, with a search for lower states, in our DFT code, 7 runs (96 atoms): 50 to 283 s each on 8 vCPUs (AMD EPYC, Intel Xeon).", "r²SCAN single point of a reference in our DFT code, 2 runs (1 to 2 atoms): 3 s each on 8 vCPUs (AMD EPYC).", "G₀W₀ of the host in our DFT code (12 atoms): 8 s on 16 vCPUs (AMD EPYC).", "G₀W₀ of a doped supercell in our DFT code (96 atoms): 87 s on 16 vCPUs (Intel Xeon)."]}